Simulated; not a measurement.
{"step": "Mo((CH3)3CN)2(N(CH3)2)2* → Mo((CH3)3CN)(N(CH3)2)2* + (CH3)3CN*", "face": "Mo₅Si₃(110)", "about": "Part of a network of reactions for the thermal atomic layer deposition of Mo5Si3 on itself. The slab was cut from the crystal at rev-vdW-DF2's lattice (a = 9.661, c = 4.905 Å), and is 6.8 Å thick, with its lowest 39% of atoms held and Si outermost. In rev-vdW-DF2 it had the lowest surface energy of 18 endings of 3 low-index faces that aren't polar, each in its smallest cell, at chemical potentials midway between those of the film's equilibria with its two neighbouring solids. In rev-vdW-DF2's tests of this slab with Cl, CO and an adatom, a finer k-mesh than the energies' moved an energy of adsorption by up to 0.01 eV (0.7%), a wider cell (where the site was the same) by 0.010 eV (0.5%), and more held layers by 0.11 eV (5.8%), where the percentages are of those energies' mean size.", "method": "Plane-wave PAW DFT in our DFT code. rev-vdW-DF2 made the structures and vibrations, from starts that learned potentials proposed, and r²SCAN+rVV10, optB88-vdW and RPBE are single points on those structures. optB88-vdW is close kin to rev-vdW-DF2, so their agreement shows little, and RPBE has no dispersion, so it binds large fragments too weakly. A star marks what is adsorbed. Each fragment is alone in its cell on a clean face, where a film that grows is crowded and rough. Energies are electronic, with no zero-point energy unless they say so. The slab is Mo50Si40, with its lowest 35 atoms held, in a cell of 1.68 nm² by 25 Å, with a dipole correction. Its k-mesh is 2×2 shifted for structures and 3×3 shifted for energies, which are extrapolated from a Gaussian smearing of 0.2 eV. Each energy had a search for lower electronic states. rev-vdW-DF2's also tested for a magnet, and the other methods have spin only where it found one. Wavenumbers are with the slab held still, so by the reduced mass the stretch of a bond to one of its atoms is too low, by up to about half where that atom is much the lighter. Reactants and products are each at their lowest found, and apart, from runs that aren't among those timed here. For a metal complex that any cycle doses, a whole silane, H2, O2, O3 and N2O, that is only among the forms in which it lands from the gas. Free molecules and solids were relaxed in rev-vdW-DF2 too, in cells and meshes of their own, and each method has one cutoff for them and the slab. Atoms count as bonded within 1.22 times the sum of their covalent radii plus 0.1 Å, and hollows of different stacking aren't told apart.", "search": "The learned potential PET-MAD began 18 scans and 40 guesses with the bonds half made, and refined the lowest, which it also tried at 24 other places. Another learned potential climbed from 32 copies of the lowest tops. DFT tried 1 of the lowest paths, and a lower one may exist. Moves between sites and conformers are taken to be faster than the step. One calculator jumped between all these structures, which is the likely cause of any warning on its trajectory's energy.", "known_errors": ["Against 15 barriers of small molecules on Ru, Rh, Ir and NiAl, derived from measurements (three are those of functionals that match molecular beams, one of them RPBE), the mean absolute error was 0.41 eV (46% of the mean size) in rev-vdW-DF2, 0.50 (55%) in r²SCAN+rVV10, 0.35 (39%) in optB88-vdW and 0.16 (18%) in RPBE. On average rev-vdW-DF2 put the 7 from the gas 0.56 eV (77%) too low, the 5 splittings on the surface 0.29 eV (31%) too low and the 3 recombinations 0.28 eV (22%) too high. In rev-vdW-DF2, 29 differences between them of over 0.2 eV (0.87 on average) were 58% off, and 86% had the right sign. So rev-vdW-DF2 missed our pass mark (0.2 eV and 25%, with differences under 50% off and 85% right in sign). RPBE met it. Trends between faces are barely tested. No measured case had a halogen, a precursor or a large ligand, or was on Mo or a silicide.", "In all 26 whole reactions that were checked against tabulated enthalpies (of metal halides, carbonyls and RuO₄), all four methods put the way from the gaseous precursor to the film too far uphill, by a mean 1.6 to 1.9 eV a molecule (47% to 57% of the mean size). Their spread doesn't show this error, and how it's shared among the steps is unknown.", "A random 162 steps were searched again on PET-MAD alone, about three times as hard and from another seed. In rev-vdW-DF2 its top was over 0.1 eV lower (about 14% of a typical barrier) in 24, and that much higher in 11. Only 10 of the lower ones were converged saddles that lead to the products, and those were at most 0.5 eV lower.", "As a test of the program alone, VASP made r²SCAN+rVV10 single points on the same structures for 1099 steps of smaller fragments without spin. Its barriers differed from our DFT code's by a mean 0.004 eV (0.6% of their mean size), and by at most 0.03."], "outcome": "The top is a saddle that was converged on DFT's forces, with a negative curvature along its mode. DFT relaxations from its two sides gave the structures before and after it. Those could stop at 0.05 eV/Å, so either may be a shelf and no true minimum.", "top_above_the_reactants_eV": {"rev-vdW-DF2": 0.97, "r²SCAN+rVV10": 0.98, "optB88-vdW": 1.15, "RPBE": 2.28, "range": "1.31 eV, 97% of their mean size (0.18 eV without RPBE)"}, "top_above_the_free_molecule_eV": {"rev-vdW-DF2": -1.3, "r²SCAN+rVV10": -1.62, "optB88-vdW": -1.29, "RPBE": 2.52, "range": "4.14 eV, 246% of their mean size (0.33 eV without RPBE)", "signs": "differ, but only by RPBE's"}, "reaction_energy_eV": {"rev-vdW-DF2": -1.66, "r²SCAN+rVV10": -1.71, "optB88-vdW": -1.48, "RPBE": -0.39, "range": "1.32 eV, 101% of their mean size (0.23 eV without RPBE)", "signs": "agree"}, "rates": {"about": "By transition-state theory, at kT/h over the highest in free energy of the top and the two sides, with no tunnelling, diffusion or count of equivalent paths. Where two fragments meet, a constant is per site, and is to be multiplied by both coverages. The adsorbate's atoms vibrate harmonically on a rigid slab, with imaginary modes and those under 50 cm⁻¹ raised to that, which understates the entropy of what is loosely bound.", "°C": [200, 300, 400], "forward": {"rev-vdW-DF2_zero_point_change_to_the_top_eV": -0.07, "rev-vdW-DF2_prefactor_over_the_top_at_300_°C_per_s": "1.1e+11", "log10_rate_constant_per_s": {"rev-vdW-DF2": [1.4, 3.1, 4.2], "r²SCAN+rVV10": [1.3, 3.0, 4.2], "optB88-vdW": [-0.4, 1.5, 2.9], "RPBE": [-12.4, -8.4, -5.5], "range": [13.8, 11.5, 9.7], "range_without_RPBE": [1.8, 1.6, 1.3]}}, "backward": {"rev-vdW-DF2_zero_point_change_to_the_top_eV": -0.02, "rev-vdW-DF2_prefactor_over_the_top_at_300_°C_per_s": "2.0e+12", "log10_rate_constant_per_s": {"rev-vdW-DF2": [-15.6, -10.7, -7.3], "r²SCAN+rVV10": [-16.1, -11.2, -7.7], "optB88-vdW": [-15.6, -10.7, -7.3], "RPBE": [-15.9, -11.0, -7.6], "range": [0.5, 0.5, 0.4], "range_without_RPBE": [0.5, 0.5, 0.4]}}, "from_the_gas": {"about": "Of an ideal gas that is trapped at every collision, and then either leaves or takes this step, on 15 sites a nm².", "collisions_per_site_and_s_at_10_Pa": [4500.0, 4100.0, 3700.0], "log10_chance_per_collision": {"rev-vdW-DF2": [0.0, -0.7, -2.2], "r²SCAN+rVV10": [0.0, 0.0, -0.2], "optB88-vdW": [0.0, -0.8, -2.3], "RPBE": [-39.0, -34.2, -30.8], "range": [39.0, 34.2, 30.6], "range_without_RPBE": [0.0, 0.8, 2.1]}}}, "in_rev-vdW-DF2": {"apart": {"Mo((CH3)3CN)2(N(CH3)2)2*": "Mo to 1 Si; N to 1 Si (×2)", "Mo((CH3)3CN)(N(CH3)2)2*": "Mo to 3 Mo and 3 Si; N to 2 Mo; N to 1 Si", "(CH3)3CN*": "N to 2 Mo and 1 Si"}, "along_the_path": {"before": {"eV_against_the_top_on_the_structures_mesh": -0.51, "parting_Mo1–N29_Å": 2.16, "bonded": "Mo to 2 Mo and 3 Si; N to 2 Si; N to 1 Mo (×2); C to 1 Mo (×2); H to 1 Mo (×2)"}, "top": {"eV_against_the_top_on_the_structures_mesh": 0.0, "parting_Mo1–N29_Å": 2.95, "bonded": "Mo to 3 Mo and 3 Si; N to 1 Mo and 2 Si; N to 1 Mo (×2); C to 1 Mo (×2); H to 1 Mo (×2)"}, "after": {"eV_against_the_top_on_the_structures_mesh": -0.55, "parting_Mo1–N29_Å": 3.4, "bonded": "Mo to 3 Mo and 3 Si; N to 1 Mo and 2 Si; N to 1 Mo (×2); C to 1 Mo (×2); H to 1 Mo (×2)"}}, "at_the_top": {"bonds_to_the_slab_Å": {"Mo1–Si(s)": [2.47, 2.95, 2.95], "Mo1–Mo(s)": [3.18, 3.19, 3.43], "N29–Si(s)": [1.81, 1.81], "N29–Mo(s)": [2.63], "N34–Mo(s)": [2.17], "C35–Mo(s)": [2.63], "H38–Mo(s)": [1.99], "N43–Mo(s)": [2.17], "C44–Mo(s)": [2.63], "H45–Mo(s)": [1.99]}, "own_bonds_Å": {"C2–C6": 1.55, "C6–C7": 1.55, "C6–C11": 1.54, "Mo1–N15": 1.78, "C6–N15": 1.45, "C16–C20": 1.54, "C20–C21": 1.53, "C20–C25": 1.53, "C20–N29": 1.5, "Mo1–N34": 2.32, "C30–N34": 1.47, "N34–C35": 1.45, "Mo1–N43": 2.32, "C39–N43": 1.47, "N43–C44": 1.45}, "bader_charge_e": -1.74, "bader_charges_e": {"Mo1": 1.26, "C2": 0.03, "C6": 0.38, "C7": 0.03, "C11": 0.02, "N15": -1.0, "C16": 0.01, "C20": 0.34, "C21": 0.01, "C25": 0.01, "N29": -1.78, "C30": 0.31, "N34": -1.07, "C35": 0.26, "C39": 0.3, "N43": -1.07, "C44": 0.26}, "work_function_eV": {"clean": 4.94, "with_it": 3.62}, "d_band_centre_of_the_bonded_atoms_when_clean_eV": -0.34, "largest_move_of_a_slab_atom_Å": 0.23, "wavenumbers_cm-1": "94i 52 61 69 84 93 97 107 117 137 139 140 178 179 182 204 218 223 227 235 258 266 271 272 278 278 281 293 306 311 324 327 340 342 358 384 397 406 435 440 449 456 498 509 515 548 552 560 618 776 778 878 893 896 900 905 906 925 929 938 980 981 1002 1003 1010 1014 1052 1053 1071 1083 1086 1107 1108 1152 1156 1159 1163 1164 1180 1201 1212 1291 1291 1336 1339 1343 1347 1364 1365 1371 1374 1387 1389 1414 1414 1418 1421 1423 1423 1427 1431 1437 1438 1439 1443 1446 1452 1453 1462 1540 1542 2530 2532 2883 2884 2894 2896 2922 2926 2938 2940 2943 2949 2953 2955 2970 2971 2990 2991 3003 3004 3006 3008 3010 3012 3012 3017 3018 3018 3037 3039", "structure_Å": "Mo1 0.00 0.00 1.23; C2 -0.40 -1.81 4.82; H3 -0.97 -0.89 5.00; H4 -1.06 -2.56 4.37; H5 -0.08 -2.21 5.80; C6 0.85 -1.52 3.95; C7 1.75 -0.62 4.82; H8 2.73 -0.45 4.37; H9 1.92 -1.10 5.80; H10 1.27 0.35 5.00; C11 1.58 -2.85 3.66; H12 0.95 -3.54 3.08; H13 2.50 -2.68 3.08; H14 1.86 -3.34 4.61; N15 0.49 -0.88 2.70; C16 -1.22 2.18 3.52; H17 -1.44 2.58 4.53; H18 -1.70 1.20 3.44; H19 -0.13 2.06 3.44; C20 -1.75 3.14 2.45; C21 -3.27 3.29 2.58; H22 -3.78 2.33 2.45; H23 -3.52 3.68 3.58; H24 -3.66 4.00 1.83; C25 -1.07 4.51 2.59; H26 0.02 4.43 2.46; H27 -1.45 5.21 1.83; H28 -1.27 4.92 3.58; N29 -1.43 2.57 1.10; C30 -2.88 -1.09 2.35; H31 -2.47 -1.32 3.34; H32 -3.19 -0.04 2.33; H33 -3.79 -1.71 2.20; N34 -1.87 -1.37 1.31; C35 -1.46 -2.74 1.51; H36 -2.29 -3.46 1.35; H37 -1.06 -2.93 2.52; H38 -0.52 -2.97 0.92; C39 2.44 1.88 2.35; H40 3.45 2.32 2.20; H41 2.42 1.41 3.34; H42 1.71 2.69 2.33; N43 2.15 0.87 1.31; C44 3.10 -0.20 1.51; H45 2.80 -1.12 0.92; H46 4.15 0.12 1.35; H47 3.05 -0.64 2.51; Mo(s) -0.61 1.10 -1.96; Si(s) 0.60 -1.07 -0.91; Mo(s) -2.24 -1.01 -0.79; Mo(s) 2.03 1.37 -0.80; Si(s) -0.02 2.66 -0.03; Si(s) -2.25 1.42 -0.03; Mo(s) -2.15 3.86 -1.08; Mo(s) -0.93 -3.45 -0.97; Mo(s) 3.43 -1.03 -0.97"}}, "notes": ["Whatever has over nine atoms other than H is in a wider cell than the rest. Each energy is taken against its own cell's clean slab.", "In RPBE the reactant lies above the free molecule at this structure, so that method's rates here mean little."], "run_times": ["a search for a fragment's poses with the learned potential PET-MAD (137 atoms): 2,046 s on 16 vCPUs (AMD EPYC).", "a search for a step's saddles with the learned potential PET-MAD (137 atoms): 3,447 s on 16 vCPUs (AMD EPYC).", "rev-vdW-DF2 search for a saddle and its ends in our DFT code, with the learned potential PET-MAD choosing the steps (137 atoms): 2,103 s on 16 vCPUs (Intel Xeon).", "rev-vdW-DF2 relaxation of a slab in our DFT code (90 atoms): 49 s on 16 vCPUs (AMD EPYC).", "rev-vdW-DF2 single point on a slab in our DFT code, with a search for lower electronic states, 3 runs (90 to 137 atoms): 79 to 846 s each on 16 vCPUs (AMD EPYC, Intel Xeon).", "r²SCAN+rVV10 single point on a slab in our DFT code, with a search for lower electronic states, 2 runs (90 to 137 atoms): 182 to 598 s each on 16 vCPUs (AMD EPYC, Intel Xeon).", "optB88-vdW single point on a slab in our DFT code, with a search for lower electronic states, 2 runs (90 to 137 atoms): 248 to 262 s each on 16 vCPUs (Intel Xeon).", "RPBE single point on a slab in our DFT code, with a search for lower electronic states, 2 runs (90 to 137 atoms): 86 to 146 s each on 16 vCPUs (AMD EPYC, Intel Xeon).", "searches for saddles and their ends with a learned potential, and not DFT (137 atoms): 32 s on one shared H100.", "rev-vdW-DF2 force constants of an adsorbate by finite differences in our DFT code, 8 runs (137 atoms): 791 to 4,336 s each on 16 vCPUs (AMD EPYC, Intel Xeon)."]}